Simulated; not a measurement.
{"formula": "MnAu2F8", "space_group": "P-1", "property": "relaxed structure and formation energy", "method": {"name": "r²SCAN+U+rVV10 (U = 1.7 eV on Mn)", "program": "our DFT code", "known_error": "On oxides and halides with a U in our tests, it missed measured formation enthalpies by 0.03 eV per atom and volumes by 2% on average; but in 131 F-rich crystals, r²SCAN+rVV10, mostly without a U, made every volume smaller than the measured one, by 6% on average. Its competing phases and elements may have used any of our builds. Put on one zero, their energies agreed within 0.13 meV per atom in nine of ten, but about one magnetic run in fifty ended in another state."}, "notes": ["The values with spin–orbit coupling rest on a further run, with no atom moved and the spins started along c. All the others leave it out. In our tests on six compounds, our DFT code and VASP differed by 0.01 eV per atom on average in the coupling's effect on the formation energy.", "The hull is built from a list of measured and predicted phases of these elements, in the same method. Most of those were relaxed by a learned potential and then loosely by DFT, which in a few left the potential's cell as it was.", "The energies of the metals with a U, and of O₂, F₂ and Cl₂, each have a shift that is fitted to measured formation enthalpies.", "In our tests on fluorides of Cr and Co, the method favoured the metal's higher valence by about 0.2 eV per metal atom, which bears on the energy above the hull.", "A label such as F1 counts that element's sites, in the structure's order.", "The formation energy is relative to Mn's fitted energy, fcc Au and F₂'s fitted energy.", "A non-collinear magnetic order, of which none was calculated, may be lower.", "Its gap is called direct or indirect in the zone of the magnetic cell, which is twice as large as the crystal's primitive cell and folds its bands.", "In our tests on five chlorides and bromides, the gap in r²SCAN with a U was up to 1.5 eV too narrow. We have tested no fluoride, whose gap may be several eV too narrow.", "r²SCAN+U+rVV10 can choose the wrong magnetic order, or give one to a crystal that really has none."], "caution": "Some of these results are doubtful; see the notes after them.", "structure": {"cell": {"a": 4.613, "b": 6.176, "c": 6.18, "alpha": 91.98, "beta": 77.57, "gamma": 64.7}, "sites": [["Mn", "1a", 0, 0, 0], ["Au", "2i", 0.4496, 0.3268, 0.6813], ["F", "2i", -0.0163, 0.7945, 0.7981], ["F", "2i", 0.2246, 0.1116, 0.729], ["F", "2i", 0.3265, 0.4519, 0.3971], ["F", "2i", 0.4201, 0.7507, 0.0311]], "relaxed_in": "r²SCAN+U+rVV10 (U = 1.7 eV on Mn)", "before_relaxation": {"source": "a calculated one from the Alexandria database", "space_group": "P-1", "cell": {"a": 5.036, "b": 5.991, "c": 6.67, "alpha": 88.85, "beta": 77.68, "gamma": 67.36}, "sites": [["Mn", "1a", 0, 0, 0], ["Au", "2i", 0.4523, 0.3222, 0.684], ["F", "2i", 0.009, 0.7578, 0.8355], ["F", "2i", 0.2238, 0.1036, 0.7396], ["F", "2i", 0.3238, 0.4523, 0.4132], ["F", "2i", 0.3932, 0.7759, 0.0565]]}}, "values": {"formation_energy_eV_per_atom": -1.626, "energy_above_hull_meV_per_atom": 78, "band_gap_eV": 0.6, "gap_is_direct": false, "least_direct_gap_eV": 0.72, "density_g_per_cm3": 6.49, "volume_Å3_per_atom": 13.99, "magnetic_order": "antiferromagnetic", "kind_of_order_is_decided_in_this_method": true, "net_moment_μB_per_formula_unit": 0.0, "formation_energy_with_spin_orbit_eV_per_atom": -1.638, "band_gap_with_spin_orbit_eV": 0.56, "dimensions_of_bonding": 2, "is_polar": false, "nearest_neighbours_Å": {"Mn–F": 1.78, "Au–F": 2.0}, "neighbours": {"Mn": "6 F (2 at 1.78, 2 at 1.95 and 2 at 2.07 Å) [MnF₆ octahedron, uneven bonds, angles 86 to 94°]", "Au": "5 F (4 at 2.00 to 2.05 and 1 at 2.71 Å) [AuF₄ square, angles 75 to 100°; 4 more F at 3.23 to 3.33 Å]", "F1": "1 Mn at 1.78 Å and 1 Au at 2.71 Å (Mn–F–Au 123°)", "F2": "1 Au at 2.00 Å and 1 Mn at 2.07 Å (Au–F–Mn 137°)", "F3": "2 Au at 2.04 and 2.05 Å (105° apart)", "F4": "1 Mn at 1.95 Å and 1 Au at 2.01 Å (Mn–F–Au 126°)"}, "shortest_distances_of_other_pairs_Å": {"Au–Au": 3.25, "Mn–Au": 3.53}, "lowest_mixture_of_other_formulas": [{"formula": "Au3F8", "space_group": "P2_1/c", "share_of_atoms": 0.625, "formation_energy_eV_per_atom": -1.116, "structure_is_from": "the Materials Project"}, {"formula": "MnF3", "space_group": "C2/c", "share_of_atoms": 0.364, "formation_energy_eV_per_atom": -2.769, "structure_is_from": "the Materials Project"}, {"formula": "Au", "share_of_atoms": 0.011}], "energy_above_that_mixture_meV_per_atom": 78}, "notes_on_the_results": {"notes": ["DFT reaches this structure both by itself and after a learned potential has taken the relaxation's first steps. No distortion of lower symmetry was looked for, except any that an order of spins or orbitals brings, so the crystal may be unstable against one.", "Through its 6 F, Mn shares corners with 6 Au. Through its 5 F, Au shares an edge with 1 Au, and corners with 3 Mn.", "The strongest bonds, judged by their lengths, form layers, and the shortest contact between those is F–F at 2.67 Å.", "Another structure of this formula, one built by analogy with a form of NiAu₂F₈, in space group P2_1/c, lies 58 meV per atom below the crystal. That structure has a formation energy of −1.684 eV per atom and 14.1 Å³ per atom, and is listed with 22 atoms in its primitive cell. On its own mesh of k-points, that structure's gap is 1.4 eV in r²SCAN+U+rVV10 (a full calculation may find another magnetic order, and a gap that differs by about 1 eV).", "Occupations of the d shells' natural orbitals, out of 1 for each spin, with U = 1.7 eV on Mn: Mn, majority 1.00, 0.99 × 2, 0.95, 0.37 and minority 0.23, 0.12, 0.10, 0.09, 0.05.", "The electrons with a U may settle in several states, and this is the lowest that a search found in this cell."]}, "run_times": {"relaxation_and_ground_state": ["The learned potential PET-OMat, first guess at the structure, which DFT may not use (11 atoms): 12 s on 4 vCPUs (AMD EPYC).", "Our DFT code, r²SCAN+U+rVV10 single point, 32 runs (spin-polarised): from 7 s (22 atoms, 20 k-points, light settings) to 21 s (22 atoms, 96 k-points, light settings) on 16 vCPUs (AMD EPYC), summing to 7.9 min.", "Our DFT code, r²SCAN+U+rVV10 search for the lowest filling of the orbitals, 3 runs (spin-polarised, light settings): from 22 s (22 atoms, 8 k-points) to 83 s (11 atoms, 18 k-points) on 4 vCPUs (AMD EPYC), summing to 3.1 min.", "Our DFT code, r²SCAN+U+rVV10 relaxation, 11 runs (spin-polarised): from 11 s (11 atoms, 60 k-points, 2 steps) to 67 s (11 atoms, 240 k-points, 12 steps) on 16 vCPUs (AMD EPYC), summing to 7.0 min.", "Our DFT code, r²SCAN+U+rVV10 single point with band energies, 3 runs (22 atoms, spin-polarised): from 15 s (48 k-points, bands at 13 k-points) to 67 s (308 k-points, bands at 216 k-points) on 16 vCPUs (AMD EPYC), summing to 2.3 min.", "Our DFT code, r²SCAN+U+rVV10+SOC single point with band energies (22 atoms, 48 k-points, bands at 13 k-points): 42 s on 16 vCPUs (AMD EPYC).", "Together these used 5.0 vCPU-hours."]}}